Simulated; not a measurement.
{"formula": "RbSc(SeO3)2", "space_group": "P6_3mc", "property": "an insulator's band gap by Slater's half-occupation idea, a semilocal stand-in for GW", "method": {"name": "the DFT-1/2 method, starting from the crystal as relaxed in r²SCAN", "program": "VASP 6.6.1; Quantum ESPRESSO 7.5 for the free atoms' tabulated potentials", "run_in": "PBEsol-1/2", "in_general": "Ferreira, Marques and Teles's method (2008) adds to PBEsol the change in an atom's potential on losing half an electron, cut off to give the widest gap. It is self-consistent, without spin–orbit coupling. Against Tran and Blaha's measured gaps (2017), ours average 0.3 eV too wide for 32 semiconductors (at worst 1.0), and too narrow for five wide-gap oxides (0.5), seven wide-gap halides (1.0), and copper(I) oxide and halides (0.9). Quantum ESPRESSO's atomic code gives that change in the potential, and VASP the levels. Our own scripts trim the change, add it to the PAW data, choose the shells and radii, and find the band edges.", "caveats": ["Its base functional and its rule for d shells were kept here partly because the alternatives overshot measured gaps further, and this crystal may have been among those compared."]}, "caution": "Some of these results are doubtful; see the notes after them.", "structure": {"cell": {"a": 5.622, "c": 12.263}, "sites": [["Rb", "2b", "1/3", "2/3", 0], ["Sc", "2b", "1/3", "2/3", 0.3092], ["Se", "2a", 0, 0, 0.3441], ["Se", "2b", "1/3", "2/3", 0.6527], ["O", "6c", 0.1559, 0.8441, 0.4084], ["O", "6c", 0.4904, 0.5096, 0.7119]], "relaxed_in": "r²SCAN", "starting_structure": "a measured one from the Crystallography Open Database"}, "values": {"band_gap_in_PBEsol-1/2_in_eV": 5.65, "excess_of_the_least_direct_gap_over_the_band_gap_in_PBEsol-1/2_in_eV": 0}, "notes_on_the_results": {"notes": ["Band gap in PBEsol-1/2, by VASP, on the structure that r²SCAN gave: 5.65 eV, direct, at Γ.", "In plain PBEsol, the valence top's projection on the atoms' orbitals is 76% O p and 13% Se p. Half an electron was taken from O 2p.", "The radius was scanned on a coarser k-mesh, where plain PBEsol gives a gap of 4.21 eV. With O 2p's potential cut off at 1.06, 1.24 and 1.45 Å, the gap is 5.39, 5.62 and 5.60 eV, so 1.32 Å was taken, at the peak of a curve through those.", "With the correction, Se 4p holds 18% of the top on that mesh, short of the quarter from which a shell is corrected. Correcting it too, with a quarter of an electron from each bonded shell, would give 5.28 eV there, in place of 5.65. That threshold is only a convention, and a like crystal may fall on its other side.", "With the correction, the projection is 69% O p, 15% Se p and 12% Se s at the valence top, and 64% Sc d and 12% Se p at the conduction bottom.", "Band gap in r²SCAN itself, by our DFT code in the ground state: 4.72 eV, indirect, from a point near k = (0.12, 0, 0) to Γ. Here k is in the reciprocal axes of the conventional cell."]}, "run_times": {"this_calculation": ["VASP, PBEsol-1/2 ground state and band-edge search, with the coarser runs that choose the correction (20 atoms, 32 k-points): 7.4 min on 16 vCPUs (AMD EPYC)."]}}